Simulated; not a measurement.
{"formula": "GeSi", "space_group": "F-43m", "property": "a dopant's or impurity's charge states, levels and formation energy", "of": {"defect": "Co on Si's site"}, "series": ["Guests on Si's site in GeSi (F-43m)", "Co on Si's site in different crystals"], "results": {"r²SCAN": {"method": {"name": "r²SCAN supercell at one k-point, searched from several starting structures in PBEsol, corrected for its size, and set against HSE06's band edges, with the energies of the states that are stable or nearly so from a larger supercell of 128 atoms at four k-points", "program": "VASP 6.6.1 for the supercells and the alignment of the band edges, and our DFT code for the host's permittivities, gap in HSE06 and competing phases, with our own scripts for the search, the relaxations and the size correction", "known_error": "As it's run here, against 45 measured levels of 3d metals on a site (19 in Si or Ge), this method was 0.21 eV off on average, or 17% of the gap (101% at worst), and mostly too high, where guessing mid-gap is 24% off. Any that it didn't find in the gap (8) count as at its edge. That missed our pass mark, since it often mistook the change from one guest to another. As it's run here, 30 levels of 3d metals were 0.19 eV from measured ones on average, or 22% of their mean depth, and mostly too high. Any that it didn't find in the gap (1) count as at its edge. The tests of the method as it's run here weren't blind: the calculation, and our rules for which values count, were refined after results on those cases had been seen, though nothing was fitted to them. With earlier builds and no larger supercell, a blind test passed our mark on 28 levels of Ti to Cu, nearly all in tetrahedral semiconductors, whose depths were 0.18 eV from measured ones on average (21% of the mean depth), though both in gaps of over 3.5 eV were 0.8 eV too high. Formation energies were checked only for 8 interstitial 3d metals in Si, and were 0.43 eV (16%) from measured ones on average, and mostly too low.", "formation_energies": "They are VASP's, all raised by 0.04 eV, which is our DFT code's difference from it on single points at a charge of −1, each with its own elements. That is because VASP's PAW files here are lighter."}, "values": {"host_band_gap_in_HSE06_eV": 1.09, "stable_charges": [1, 0, -1], "transition_levels": [{"charges": "+1/0", "above_valence_band_eV": 0.01, "below_conduction_band_eV": 1.08}, {"charges": "0/-1", "above_valence_band_eV": 0.52, "below_conduction_band_eV": 0.58}], "formation_energy_with_fermi_level_at_valence_band_top_eV": {"+1": 3.01, "0": 3.03, "-1": 3.54, "-3": 6.41}, "formation_energy_with_fermi_level_in_mid_gap_eV": 3.0, "growth_for_these_energies": {"favours_the_defect": "most", "chemical_potentials_from_elements_at_0_K_eV": {"Co": -1.23, "Si": 0.0}, "in_equilibrium_with": ["the phases into which the crystal would decompose, in its place", "elemental Si", "solid CoSi₂ from the Materials Project"]}, "unpaired_electrons": {"+1": 0, "0": 1, "-1": 2}, "capture_of_a_carrier": {"check_of_the_relaxation_energy": {"method": "r²SCAN in VASP, on its own structures, corrected for each cell's size", "in_the_first_supercell_at_one_k_point_eV": 0.15, "in_128_atoms_with_four_k_points_eV": 0.06, "note": "With those four the defect's level is a partly filled band, which can hide a real Jahn–Teller distortion, so that cell's value may itself be too low."}, "doubt": "In r²SCAN a larger supercell with four k-points makes the relaxation energy 60% lower. With those four the defect's level is a partly filled band, which can hide a real Jahn–Teller distortion, so that cell's value may itself be too low. Neither cell's value is known to be right. This capture's own is the first cell's, so it and the distance, Huang–Rhys factor, barrier and emission that go with it can't be trusted. The zero-phonon line doesn't depend on it.", "charge_before": 0, "captures": "electron", "zero_phonon_line_eV": 0.58, "relaxation_energy_eV": 0.15, "mean_phonon_energy_meV": 32, "huang_rhys_factor": null, "classical_barrier_to_nonradiative_capture_eV": null, "emission_peak_if_radiative_eV": null, "emission_width_at_300_K_eV": null}}, "bader_charges": {"method": "Bader's partition of r²SCAN's density in our DFT code, on VASP's structures and spins, in units of e. They are usually much smaller than formal charges.", "by_the_cell's_charge": {"+1": {"guest": -0.04, "atom_that_it_replaces": 0.35, "nearest_neighbours": [{"element": "Ge", "count": 4, "mean_charge": -0.18, "in_the_perfect_crystal": -0.35}]}, "0": {"guest": 0.03, "atom_that_it_replaces": 0.35, "nearest_neighbours": [{"element": "Ge", "count": 4, "mean_charge": -0.21, "in_the_perfect_crystal": -0.35}]}, "−1": {"guest": 0.07, "atom_that_it_replaces": 0.35, "nearest_neighbours": [{"element": "Ge", "count": 4, "mean_charge": -0.23, "in_the_perfect_crystal": -0.35}]}}}, "second_code": {"method": "Our DFT code repeated the stable states in r²SCAN as single points on VASP's structures and spins, with its own PAW files and its own energies of the elements. It then searched each for a lower electronic state, with the spin free and the atoms held. The structures, the band edges, any change in a larger supercell and any hydrogen-like estimate are taken from the first calculation, so those aren't checked.", "levels_above_valence_band": {"(+1/0)": {"VASP_eV": 0.01, "dft_eV": -0.02, "difference_as_percent_of_the_gap": -2.7}, "(0/−1)": {"VASP_eV": 0.52, "dft_eV": 0.5, "difference_as_percent_of_the_gap": -1.5}}, "formation_energy_from_the_elements_in_mid_gap": {"VASP_eV": 1.73, "dft_eV": 1.76, "difference_as_percent": 2.2}, "search_by_charge": {"+1": "It found no state more than 0.05 eV lower.", "0": "It found no state more than 0.05 eV lower.", "−1": "It found no state more than 0.05 eV lower."}}, "g0w0": {"method": "Our DFT code ran G₀W₀ from r²SCAN, without spin–orbit coupling, on the host's own cell, with a k-mesh of 4×4×4, and on the defect's closed shells, with the supercell's 54 sites and one k-point. A closed shell's quasiparticle gives the level with the atoms held, and our own code corrects that for the cell's size, taking its charge as a point. VASP's energy of the relaxation that follows is added where an electron leaves, and subtracted where one arrives. A level that takes several electrons at once is the mean of its steps. These levels weren't converged in the cell's size or checked against measurements, and a d or f level can depend strongly on the functional from which G₀W₀ starts.", "host's_gap_eV": 1.18, "levels": {"(+1/0)": {"r²SCAN's_level_as_percent_of_HSE06's_gap": 1, "G₀W₀'s_level_above_its_valence_band_eV": 0.25, "as_percent_of_its_gap": 22, "steps": [{"from_charge": 1, "to_charge": 0, "G₀W₀'s_level_with_the_atoms_held_eV": 0.2, "r²SCAN's_relaxation_energy_eV": 0.13, "change_in_a_larger_supercell_eV": 0.18}]}}}}, "HSE06": {"method": {"name": "HSE06 supercell at one k-point, with the atoms relaxed from where r²SCAN left them after a search in PBEsol, and corrected for its size, with r²SCAN's changes of energy in a larger supercell of 128 atoms at four k-points", "program": "Our DFT code, after the semilocal runs in VASP 6.6.1, with our own scripts for the search, the relaxations and the size correction", "known_error": "As it's run here, against 45 measured levels of 3d metals on a site (19 in Si or Ge), this method was 0.18 eV off on average, or 16% of the gap (101% at worst), where guessing mid-gap is 24% off. Any that it didn't find in the gap (7) count as at its edge. That missed our pass mark, since it often mistook the change from one guest to another. As it's run here, 30 levels of 3d metals were 0.18 eV from measured ones on average, or 21% of their mean depth. Any that it didn't find in the gap (5) count as at its edge. The tests of the method as it's run here weren't blind: the calculation, and our rules for which values count, were refined after results on those cases had been seen, though nothing was fitted to them."}, "values": {"host_band_gap_eV": 1.09, "stable_charges": [0, -1, -2], "transition_levels": [{"charges": "0/-1", "above_valence_band_eV": 0.36, "below_conduction_band_eV": 0.73}, {"charges": "-1/-2", "above_valence_band_eV": 0.79, "below_conduction_band_eV": 0.3}], "capture_of_a_carrier": {"check_of_the_relaxation_energy": {"method": "r²SCAN in VASP, on its own structures, corrected for each cell's size", "in_the_first_supercell_at_one_k_point_eV": 0.15, "in_128_atoms_with_four_k_points_eV": 0.06, "note": "With those four the defect's level is a partly filled band, which can hide a real Jahn–Teller distortion, so that cell's value may itself be too low."}, "doubt": "In r²SCAN a larger supercell with four k-points makes the relaxation energy 60% lower. With those four the defect's level is a partly filled band, which can hide a real Jahn–Teller distortion, so that cell's value may itself be too low. Neither cell's value is known to be right. This capture's own is the first cell's, so it and the distance, Huang–Rhys factor, barrier and emission that go with it can't be trusted. The zero-phonon line doesn't depend on it.", "charge_before": 0, "captures": "electron", "zero_phonon_line_eV": 0.73, "relaxation_energy_eV": 0.13, "mean_phonon_energy_meV": 32, "huang_rhys_factor": null, "classical_barrier_to_nonradiative_capture_eV": null, "emission_peak_if_radiative_eV": null, "emission_width_at_300_K_eV": null}}}, "DD-RSH-CAM": {"method": {"name": "DD-RSH-CAM supercell at one k-point, with the atoms relaxed from where r²SCAN left them after a search in PBEsol, and also from where the other hybrid did, and corrected for its size, with r²SCAN's changes of energy in a larger supercell of 128 atoms at four k-points", "program": "Our DFT code, after the semilocal runs in VASP 6.6.1, with our own scripts for the search, the relaxations and the size correction", "known_error": "As it's run here, against 42 measured levels of 3d metals on a site (19 in Si or Ge), this method was 0.23 eV off on average, or 19% of the gap (89% at worst), where guessing mid-gap is 24% off. Any that it didn't find in the gap (7) count as at its edge. That missed our pass mark, since it often mistook the change from one guest to another. It gave no value for 3 more. As it's run here, 27 levels of 3d metals were 0.44 eV from measured ones on average, or 51% of their mean depth. We count that as a miss. Any that it didn't find in the gap (7) count as at its edge. It gave no value for 3 more, which may be the harder ones. The tests of the method as it's run here weren't blind: the calculation, and our rules for which values count, were refined after results on those cases had been seen, though nothing was fitted to them."}, "values": {"host_band_gap_eV": 1.01, "stable_charges": null, "transition_levels": [{"charges": "+1/0", "above_valence_band_eV": null, "below_conduction_band_eV": null}, {"charges": "0/-1", "above_valence_band_eV": 0.33, "below_conduction_band_eV": 0.68}, {"charges": "-1/-2", "above_valence_band_eV": 0.73, "below_conduction_band_eV": 0.27}], "capture_of_a_carrier": {"check_of_the_relaxation_energy": {"method": "r²SCAN in VASP, on its own structures, corrected for each cell's size", "in_the_first_supercell_at_one_k_point_eV": 0.15, "in_128_atoms_with_four_k_points_eV": 0.06, "note": "With those four the defect's level is a partly filled band, which can hide a real Jahn–Teller distortion, so that cell's value may itself be too low."}, "doubt": "In r²SCAN a larger supercell with four k-points makes the relaxation energy 60% lower. With those four the defect's level is a partly filled band, which can hide a real Jahn–Teller distortion, so that cell's value may itself be too low. Neither cell's value is known to be right. This capture's own is the first cell's, so it and the distance, Huang–Rhys factor, barrier and emission that go with it can't be trusted. The zero-phonon line doesn't depend on it.", "charge_before": 0, "captures": "electron", "zero_phonon_line_eV": 0.68, "relaxation_energy_eV": 0.11, "mean_phonon_energy_meV": 32, "huang_rhys_factor": null, "classical_barrier_to_nonradiative_capture_eV": null, "emission_peak_if_radiative_eV": null, "emission_width_at_300_K_eV": null}}}}, "agreement": "The functionals r²SCAN and HSE06 agree that this defect can turn negative (an acceptor level), but not on whether it can also turn positive (a donor level): in r²SCAN it is stable at a charge of +1, 0 and −1; in HSE06 at 0, −1 and −2. A level counts here however deep it is, and needn't dope the crystal. The defect has no settled list of charges in DD-RSH-CAM. Of the levels that can be compared, (0/−1) differs most: r²SCAN, HSE06 and DD-RSH-CAM put it 48%, 33% and 33% of the way up their gaps, and differ by 15% of the gap. Levels that aren't settled in DD-RSH-CAM are left out of this comparison, and may differ more. These results aren't independent: the hybrids start from r²SCAN's structures and spins, or from each other's, and try no other charge, and r²SCAN takes HSE06's band edges. At a charge of +1 their spins differ, with a net moment of 0 μB in r²SCAN, 0 μB in HSE06 and 2 μB in DD-RSH-CAM.", "formation_energy_from_the_elements_in_mid_gap": {"about": "The guest comes from its element at 0 K, and any atom that it replaces returns to its own, so no compound limits their chemical potentials. The Fermi level is in the middle of HSE06's gap, and each method has its own lowest charge there. The elements have r²SCAN's structures and magnetic orders in each method, but for weak moments and moves worth under 0.05 eV, and any change that r²SCAN found in a larger supercell is added in each. Unless it's noted otherwise, the r²SCAN and rev-vdW-DF2 values are VASP's, shifted by our DFT code's difference from it on single points in r²SCAN. The HSE06 value comes from the same code and supercells as its levels, with no dispersion forces. The rev-vdW-DF2 value comes from single points in VASP on r²SCAN's structures and spins, at each charge within 0.5 eV of the lowest in r²SCAN. HSE06's and rev-vdW-DF2's formation energies haven't been checked against measurements. The charge in mid-gap is −1 in r²SCAN, −1 in HSE06, 0 in rev-vdW-DF2. HSE06's value rests on elemental Co, and a hybrid is poorly suited to a magnetic metal.", "r²SCAN": {"program": "VASP, shifted towards our DFT code", "charge": -1, "energy_eV": 1.76}, "HSE06": {"program": "our DFT code", "charge": -1, "energy_eV": 1.53, "by_charge_with_fermi_level_at_valence_band_top_eV": {"0": 1.72, "−1": 2.08, "−2": 2.87}}, "rev-vdW-DF2": {"program": "VASP, shifted towards our DFT code", "charge": 0, "energy_eV": 1.52}, "agreement": {"on_the_sign": "they agree", "spread_eV": 0.24, "spread_as_percent_of_the_mean_size": 15}}, "explaining_quantities": {"about": "These are for the first supercell, and the charges that came out stable, except those whose energy is only an estimate. Each functional relaxes from the last one's structure, and stops once it's predicted to gain under 8 meV more (16 in r²SCAN, after its first step), so distances may be a few hundredths of an Å off its own minimum, or still the last one's. One k-point can split bonds that should be equal, by as much as 6% for a soft centre in a narrow gap, and so a splitting of that size doesn't show a real distortion. A guest's move off its site may be false too. Orbitals are Kohn–Sham ones at the supercell's one k-point, which misses the band edges, and count from that functional's own valence-band top with no correction for the cell's charge, so they aren't transition levels. The nearest atoms needn't all be bonded.", "host_band_edges_on_r²SCAN's_structure_with_the_mean_potentials_aligned": {"r²SCAN": {"valence_band_top_eV": 0.0, "conduction_band_bottom_eV": 0.78}, "HSE06": {"valence_band_top_eV": -0.21, "conduction_band_bottom_eV": 0.89}}, "host_static_permittivity_in_r²SCAN_principal_values": [13.0, 13.0, 13.0], "r²SCAN": {"moments_and_shares": "within VASP's atomic spheres", "nearest_atoms_of_the_replaced_atom_Å": {"Ge": [2.4, 2.4, 2.41, 2.4]}, "by_charge": {"+1": {"nearest_atoms_Å": {"Ge": [2.32, 2.32, 2.32, 2.32]}, "guest_off_its_site_Å": 0.1, "largest_move_of_a_host_atom_Å": 0.16, "the_cell's_moment_μB": 0, "highest_filled_orbital": {"eV": -0.43, "percent_on_the_guest": 13}, "lowest_empty_orbital": {"eV": 0.05, "percent_on_the_guest": 54}}, "0": {"nearest_atoms_Å": {"Ge": [2.3, 2.31, 2.33, 2.33]}, "guest_off_its_site_Å": 0.01, "largest_move_of_a_host_atom_Å": 0.14, "the_cell's_moment_μB": 1, "moment_on_the_guest_μB": 1.22, "highest_filled_orbital": {"eV": -0.33, "percent_on_the_guest": 16}, "lowest_empty_orbital": {"eV": 0.28, "percent_on_the_guest": 33}}, "-1": {"nearest_atoms_Å": {"Ge": [2.3, 2.3, 2.31, 2.31]}, "guest_off_its_site_Å": 0.03, "largest_move_of_a_host_atom_Å": 0.13, "the_cell's_moment_μB": 2, "moment_on_the_guest_μB": 1.6, "highest_filled_orbital": {"eV": 0.07, "percent_on_the_guest": 28}, "lowest_empty_orbital": {"eV": 0.72, "percent_on_the_guest": 27}}}}, "HSE06": {"moments_and_shares": "Hirshfeld's and Voronoi's, in our DFT code", "nearest_atoms_of_the_replaced_atom_Å": {"Ge": [2.4, 2.4, 2.41, 2.4]}, "by_charge": {"0": {"nearest_atoms_Å": {"Ge": [2.38, 2.39, 2.42, 2.42]}, "guest_off_its_site_Å": 0.03, "largest_move_of_a_host_atom_Å": 0.08, "the_cell's_moment_μB": 1, "moment_on_the_guest_μB": 1.96, "highest_filled_orbital": {"eV": -0.33, "percent_on_the_guest": 7}, "lowest_empty_orbital": {"eV": 0.45, "percent_on_the_guest": 16}}, "-1": {"nearest_atoms_Å": {"Ge": [2.35, 2.36, 2.38, 2.38]}, "guest_off_its_site_Å": 0.04, "largest_move_of_a_host_atom_Å": 0.08, "the_cell's_moment_μB": 2, "moment_on_the_guest_μB": 2.15, "highest_filled_orbital": {"eV": -0.05, "percent_on_the_guest": 15}, "lowest_empty_orbital": {"eV": 0.88, "percent_on_the_guest": 15}}, "-2": {"nearest_atoms_Å": {"Ge": [2.33, 2.33, 2.34, 2.34]}, "guest_off_its_site_Å": 0.05, "largest_move_of_a_host_atom_Å": 0.1, "the_cell's_moment_μB": 3, "moment_on_the_guest_μB": 2.33, "highest_filled_orbital": {"eV": 0.38, "percent_on_the_guest": 13}, "lowest_empty_orbital": {"eV": 1.62, "percent_on_the_guest": 2}}}}, "DD-RSH-CAM": {"moments_and_shares": "Hirshfeld's and Voronoi's, in our DFT code", "nearest_atoms_of_the_replaced_atom_Å": {"Ge": [2.4, 2.4, 2.41, 2.4]}, "by_charge": {"+1": {"is_settled": false, "nearest_atoms_Å": {"Ge": [2.44, 2.47, 2.54, 2.54]}, "guest_off_its_site_Å": 0.08, "largest_move_of_a_host_atom_Å": 0.19, "the_cell's_moment_μB": 2, "moment_on_the_guest_μB": 2.57, "highest_filled_orbital": {"eV": -0.48, "percent_on_the_guest": 4}, "lowest_empty_orbital": {"eV": 0.26, "percent_on_the_guest": 7}}, "0": {"is_settled": false, "nearest_atoms_Å": {"Ge": [2.44, 2.46, 2.49, 2.49]}, "guest_off_its_site_Å": 0.03, "largest_move_of_a_host_atom_Å": 0.11, "the_cell's_moment_μB": 1, "moment_on_the_guest_μB": 2.48, "highest_filled_orbital": {"eV": -0.17, "percent_on_the_guest": 6}, "lowest_empty_orbital": {"eV": 0.38, "percent_on_the_guest": 14}}, "-1": {"is_settled": false, "nearest_atoms_Å": {"Ge": [2.4, 2.41, 2.44, 2.44]}, "guest_off_its_site_Å": 0.04, "largest_move_of_a_host_atom_Å": 0.09, "the_cell's_moment_μB": 2, "moment_on_the_guest_μB": 2.63, "highest_filled_orbital": {"eV": -0.07, "percent_on_the_guest": 14}, "lowest_empty_orbital": {"eV": 0.81, "percent_on_the_guest": 11}}, "-2": {"is_settled": false, "nearest_atoms_Å": {"Ge": [2.39, 2.39, 2.4, 2.4]}, "guest_off_its_site_Å": 0.04, "largest_move_of_a_host_atom_Å": 0.05, "the_cell's_moment_μB": 3, "moment_on_the_guest_μB": 2.75, "highest_filled_orbital": {"eV": 0.32, "percent_on_the_guest": 10}, "lowest_empty_orbital": {"eV": 1.5, "percent_on_the_guest": 0}}}}}, "structure": {"host": {"relaxed_in": "r²SCAN", "relaxed_by": "our DFT code", "cell": {"a": 5.547}, "sites": [["Ge", "4a", 0, 0, 0], ["Si", "4c", 0.25, 0.25, 0.25]], "starting_structure": "a calculated one from the Materials Project"}, "defect_in_r²SCAN": {"supercell_vectors_Å": [[-8.32, 0.0, 8.32], [0.0, 8.32, 8.32], [-8.32, 8.32, 0.0]], "the_16_nearest_atoms_from_the_guest_by_charge_Å": {"+1": [["Ge", 1.3, -1.4, 1.3], ["Ge", -1.3, -1.41, -1.3], ["Ge", -1.37, 1.26, 1.39], ["Ge", 1.39, 1.26, -1.38], ["Si", -2.77, 2.67, -0.01], ["Si", 0.0, 2.67, -2.77], ["Si", 2.79, 2.66, 0.03], ["Si", 0.03, 2.67, 2.79], ["Si", -2.75, -0.11, -2.75], ["Si", 2.76, -0.11, 2.76], ["Si", -2.78, -0.13, 2.8], ["Si", 2.8, -0.13, -2.78], ["Si", -2.74, -2.86, 0.04], ["Si", 0.04, -2.86, -2.75], ["Si", 2.76, -2.85, -0.02], ["Si", -0.02, -2.85, 2.76]], "0": [["Ge", -1.36, -1.26, -1.37], ["Ge", 1.36, -1.27, 1.36], ["Ge", -1.36, 1.32, 1.35], ["Ge", 1.35, 1.32, -1.36], ["Si", -2.75, -2.74, 0.0], ["Si", -2.77, 2.74, 0.0], ["Si", 2.77, 2.73, 0.01], ["Si", 0.01, 2.73, 2.77], ["Si", 0.0, 2.74, -2.77], ["Si", -0.01, -2.75, -2.76], ["Si", 2.76, -2.75, 0.03], ["Si", 0.03, -2.75, 2.77], ["Si", -2.77, -0.05, 2.78], ["Si", 2.78, -0.05, -2.77], ["Si", 2.79, -0.03, 2.79], ["Si", -2.79, -0.01, -2.79]], "-1": [["Ge", -1.31, -1.36, -1.31], ["Ge", 1.31, -1.35, 1.32], ["Ge", -1.31, 1.37, 1.33], ["Ge", 1.32, 1.37, -1.31], ["Si", -2.73, -0.04, 2.74], ["Si", 2.74, -0.04, -2.73], ["Si", -2.74, -0.09, -2.75], ["Si", -2.76, 2.74, 0.01], ["Si", 0.01, 2.74, -2.77], ["Si", 2.76, -0.09, 2.76], ["Si", 2.78, 2.74, 0.01], ["Si", 0.01, 2.74, 2.78], ["Si", -2.75, -2.8, -0.02], ["Si", 2.76, -2.8, 0.03], ["Si", 0.03, -2.8, 2.76], ["Si", -0.02, -2.81, -2.75]]}}}, "notes": {"on all the methods": ["Charges from +1 to −3 were calculated, in a supercell of 54 atoms whose images lie 11.8 Å apart. There, at one mean-value k-point, away from Γ, VASP relaxed 43 defect structures with PBEsol, and then, with r²SCAN, the best at each charge that the defect held. A relaxation stops, often at its first step in the second functional, once it is predicted to gain under 4 meV more in the first or 8 meV in the second (16 after its first step), and that gain is counted. One that runs out of steps may have up to 50 meV left. The size correction (after Kumagai and Oba) uses a static permittivity of 13.0. Of the structures in PBEsol, 16 began from random distortions, at charges of +1, 0, −1 and −2. Where PBEsol left other forms near the best there, the lowest few were relaxed in r²SCAN too. That stage found no clearly lower state that is counted.", "Only the nearest neighbours are listed, so longer bonds may be left out.", "Every value leaves out spin–orbit coupling, which in r²SCAN narrows the host's gap by 0.06 eV (7%).", "The host was relaxed with its symmetry kept. On a coarser k-mesh that both codes took, VASP's gap with the supercell's PAW files differs from our DFT code's in HSE06 by +0.009 eV (+0.9%), and in DD-RSH-CAM by +0.058 eV (+5.8%). The conduction-band bottom is set by our DFT code's gap, so depths below it from VASP's cells would change by as much against VASP's own.", "DD-RSH-CAM's share of exact exchange comes from the electronic permittivity in r²SCAN, and wasn't made self-consistent. Fitted to the screening in the random-phase approximation on r²SCAN's bands, its inverse range is 1.22 Å⁻¹.", "The search can still miss a lower structure. In 91 settled defects of a random sample, twelve further random starting structures at each charge that they held lowered the least energy at some Fermi level by over 0.1 eV in 11, in r²SCAN's first supercell. The median of those falls was 0.4 eV (17% of the gap), and the largest 1.9 eV. Counting unstable charges too, 27 of 424 states fell by over 0.1 eV. This record's values include no such further random structures.", "To scale any error here, 0.1 eV is 9.1% of this crystal's gap in HSE06. The tests and other runs of ours that the methods' notes cite mostly used earlier builds of the programs."], "on r²SCAN": ["Aligned by the mean electrostatic potential, HSE06's valence-band top lies 0.21 eV below r²SCAN's, and its conduction-band bottom 0.11 eV above r²SCAN's, whose gap is 0.78 eV with the supercell's settings. Unless it is said below, a deep level stays put while those edges move, so its depth changes by that edge's shift.", "With r²SCAN, VASP also relaxed the states that are stable or nearly so in a larger supercell, of 128 atoms whose images lie 15.7 Å apart, and corrected them likewise. That changed their energies by −0.02 eV at +1, +0.16 eV at 0, +0.21 eV at −1 and +0.05 eV at −2. In that cell they and the perfect crystal were last relaxed with four k-points in place of one, which by itself changed their energies by up to 0.08 eV, except that a state with a trapped or a widely spread carrier kept one, and takes that change from a state without it. The results include those changes, while the structures and the relaxation that follows a capture are the first cell's. Any other charge takes the change of the nearest one that was repeated. Counting from the valence-band top, the first cell alone gave (0/−1) at 0.47 eV. A still larger cell might move (+1/0) and the formation energy by up to as much again, either way.", "Where one more hole or electron leaves the structure and the other spins much as they were, the number of such carriers that are taken to move with their band edge grows by at most one, and beyond the stable charges it doesn't fall. ", "At a charge of −1, with two unpaired electrons and 83% of the atoms' spin on one Co, it has 4 Ge at 2.30 Å, where Si had 4 Ge at 2.40 Å. At a charge of 0, with one unpaired electron and 79% of the atoms' spin on one Co, it has 4 Ge at 2.32 Å, where Si had 4 Ge at 2.40 Å. At a charge of +1, it has 4 Ge at 2.32 Å, where Si had 4 Ge at 2.40 Å.", "These energies put the crystal 14 meV per atom above its competing phases of other formulas, which is within the functional's error, so it is taken as level with them, which narrows the chemical potentials' range or fixes them.", "At a charge of 0 the defect can capture an electron from the conduction-band bottom, which frees 0.58 eV. The atoms then move, by 2.2 amu^½ Å in mass-weighted distance, and give 0.15 eV to phonons. By the forces that set off that motion, the phonons' mean energy is 32 meV. Any error in HSE06's gap passes into these energies. This isn't the light of a transition within Co's own d or f shells, which wasn't calculated. In our tests of an earlier version of this method in GaN, emission peaks were 0.15 to 0.9 eV too low, or 4 to 26% of its gap. In r²SCAN a larger supercell with four k-points makes the relaxation energy 60% lower. With those four the defect's level is a partly filled band, which can hide a real Jahn–Teller distortion, so that cell's value may itself be too low. Neither cell's value is known to be right. This capture's own is the first cell's, so it and the distance, Huang–Rhys factor, barrier and emission that go with it can't be trusted. The zero-phonon line doesn't depend on it.", "Where Co has a partly filled d or f shell, its levels are less sure, since r²SCAN misplaces such a shell.", "These numbers aren't settled, and are only for information. With the Fermi level at the valence-band top, the formation energy came out at 4.64 eV at a charge of −2.", "At a charge of −3, where it isn't stable, the last carriers may be the band's own, which only so small a cell holds near the defect. The level (+1/0) lies inside r²SCAN's own valence band, and would leave the gap if it moved with that edge to HSE06's. The level (+1/0) lies so near the valence-band top that the charge +1 may not be stable.", "The chemical potentials rest on energies at 0 K in r²SCAN, by our DFT code, of the elements, the host and any competing phases, each relaxed within its symmetry and searched for lower magnetic states in small cells. Those phases were picked from lists of known and predicted crystals by earlier calculations and learned potentials' estimates, so one may have been missed. Unmeasured cells that seem to be only the host with a little of the guest weren't counted."], "on HSE06": ["Our DFT code then relaxed the perfect cell and seven of the defect's structures in HSE06, on the same lattice. The perfect cell's atoms hardly moved. The valence-band top is the perfect cell's highest level, moved by HSE06's step from its k-point to the true top, and the gap of 1.1 eV is HSE06's by our DFT code.", "At each structure's end our DFT code searched for a lower electronic state, with the net spin free. The atoms were held in that search, so it can miss a state that is lower only once they have moved. At a charge of +1 the state that counts is that search's, with opposed moments and no net spin, and lies 0.44 eV below the state with no net spin from which the search began, which is part of its gain on relaxing.", "With r²SCAN, VASP also relaxed the states that are stable or nearly so in a larger supercell, of 128 atoms whose images lie 15.7 Å apart, and corrected them likewise. That changed their energies by −0.02 eV at +1, +0.16 eV at 0, +0.21 eV at −1 and +0.05 eV at −2. In that cell they and the perfect crystal were last relaxed with four k-points in place of one, which by itself changed their energies by up to 0.08 eV, except that a state with a trapped or a widely spread carrier kept one, and takes that change from a state without it. HSE06 wasn't run in that cell, and its energies at those charges are given the same changes. A still larger cell might move a level by up to as much again, either way. Any other charge takes the change of the nearest one that was repeated.", "As the Fermi level rises through the gap, the defect's charge goes from 0 to −1, then −2. (0/−1) lies 0.36 eV above the valence-band top and 0.73 eV below the conduction-band bottom. (−1/−2) lies 0.79 eV above the valence-band top and 0.30 eV below the conduction-band bottom. No positive state was found to be stable in the gap (though the crossing (+1/0) lies only 0.15 eV inside the valence band).", "Counting from the valence-band top, the study from r²SCAN's energies, in the same gap, has (+1/0) at 0.01 eV; (0/−1) at 0.52 eV.", "At a charge of −1, with two unpaired electrons and 82% of the atoms' spin on one Co, it has 4 Ge at 2.37 Å, where Si had 4 Ge at 2.40 Å. At a charge of 0, with one unpaired electron and 66% of the atoms' spin on one Co, it has 4 Ge at 2.38 to 2.42 Å, where Si had 4 Ge at 2.40 Å. At a charge of −2, with three unpaired electrons and 78% of the atoms' spin on one Co, it has 4 Ge at 2.34 Å, where Si had 4 Ge at 2.40 Å.", "The defect's own relaxation in HSE06 gained 0.46 eV at +1, 0.13 eV at 0, 0.08 eV at −1, 0.06 eV at −2 and 0.08 eV at −3.", "At a charge of 0 the defect can capture an electron from the conduction-band bottom, which frees 0.73 eV. The atoms then move, by 2.0 amu^½ Å in mass-weighted distance, and give 0.13 eV to phonons. By the forces that set off that motion, the phonons' mean energy is 32 meV. Any error in HSE06's gap passes into these energies. This isn't the light of a transition within Co's own d or f shells, which wasn't calculated. This hybrid's light, as it's calculated here, wasn't checked against measurement. In r²SCAN a larger supercell with four k-points makes the relaxation energy 60% lower. With those four the defect's level is a partly filled band, which can hide a real Jahn–Teller distortion, so that cell's value may itself be too low. Neither cell's value is known to be right. This capture's own is the first cell's, so it and the distance, Huang–Rhys factor, barrier and emission that go with it can't be trusted. The zero-phonon line doesn't depend on it.", "Where Co has a partly filled d or f shell, its levels are less sure, since its starting structures and spins come from semilocal functionals, and a hybrid too can misplace such a shell."], "on DD-RSH-CAM": ["Our DFT code then relaxed the perfect cell and eight of the defect's structures in DD-RSH-CAM, on the same lattice. The perfect cell's atoms hardly moved. The valence-band top is the perfect cell's highest level, moved by DD-RSH-CAM's step from its k-point to the true top, and the gap of 1.0 eV is DD-RSH-CAM's by our DFT code. DD-RSH-CAM's share of exact exchange falls from 100% at short range to 8% at long range, which is the inverse of the crystal's electronic permittivity, and is half way between at 0.4 Å.", "A carrier is widely spread in the hybrid. In so small a cell such a hole's exchange with itself and the size correction tend to make its level too deep, and it may really be shallow. The levels beside a charge of +1 aren't settled.", "At each structure's end our DFT code searched for a lower electronic state, with the net spin free. The atoms were held in that search, so it can miss a state that is lower only once they have moved. At a charge of +1 the state that counts is that search's, with two unpaired electrons, and lies 2.42 eV below the state with no net spin from which the search began, which is part of its gain on relaxing.", "At a charge of +1 the defect was also relaxed from the structure and spin that it has in HSE06, which gave no clearly lower state that it holds tightly.", "With r²SCAN, VASP also relaxed the states that are stable or nearly so in a larger supercell, of 128 atoms whose images lie 15.7 Å apart, and corrected them likewise. That changed their energies by −0.02 eV at +1, +0.16 eV at 0, +0.21 eV at −1 and +0.05 eV at −2. In that cell they and the perfect crystal were last relaxed with four k-points in place of one, which by itself changed their energies by up to 0.08 eV, except that a state with a trapped or a widely spread carrier kept one, and takes that change from a state without it. DD-RSH-CAM wasn't run in that cell, and its energies at those charges are given the same changes. A still larger cell might move a level by up to as much again, either way. Any other charge takes the change of the nearest one that was repeated.", "As the Fermi level rises through the gap, the defect's charge seems to go from +1 to 0, then −1, then −2. (+1/0) isn't settled, and came out 0.13 eV above the valence-band top and 0.88 eV below the conduction-band bottom. (0/−1) lies 0.33 eV above the valence-band top and 0.68 eV below the conduction-band bottom. (−1/−2) lies 0.73 eV above the valence-band top and 0.27 eV below the conduction-band bottom.", "Counting from the valence-band top, the study from r²SCAN's energies, in HSE06's gap of 1.1 eV, has (+1/0) at 0.01 eV; (0/−1) at 0.52 eV. That puts (+1/0) 1.08 eV and (0/−1) 0.58 eV below HSE06's conduction-band bottom.", "At a charge of −1, with two unpaired electrons and 80% of the atoms' spin on one Co, it has 4 Ge at 2.40 to 2.44 Å, where Si had 4 Ge at 2.40 Å. At a charge of 0, with one unpaired electron and 63% of the atoms' spin on one Co, it has 4 Ge at 2.44 to 2.49 Å, where Si had 4 Ge at 2.40 Å. At a charge of −2, with three unpaired electrons and 92% of the atoms' spin on one Co, it has 4 Ge at 2.40 Å, where Si had 4 Ge at 2.40 Å. At a charge of +1, with two unpaired electrons and 70% of the atoms' spin on one Co, it has 4 Ge at 2.44 to 2.54 Å, where Si had 4 Ge at 2.40 Å.", "In DD-RSH-CAM some of the charge is in a band at a charge of −3, so that state is left out.", "The defect's own relaxation in DD-RSH-CAM gained 2.66 eV at +1, 0.48 eV at 0, 0.34 eV at −1 and 0.26 eV at −2. At a charge of +1 a carrier has a wide orbital, which in so small a cell gains up to 0.14 eV too much by exchange with itself, so it may be bound that much less.", "At a charge of 0 the defect can capture an electron from the conduction-band bottom, which frees 0.68 eV. The atoms then move, by 1.7 amu^½ Å in mass-weighted distance, and give 0.11 eV to phonons. By the forces that set off that motion, the phonons' mean energy is 32 meV. Any error in DD-RSH-CAM's gap passes into these energies. This isn't the light of a transition within Co's own d or f shells, which wasn't calculated. This hybrid's light, as it's calculated here, wasn't checked against measurement. In r²SCAN a larger supercell with four k-points makes the relaxation energy 60% lower. With those four the defect's level is a partly filled band, which can hide a real Jahn–Teller distortion, so that cell's value may itself be too low. Neither cell's value is known to be right. This capture's own is the first cell's, so it and the distance, Huang–Rhys factor, barrier and emission that go with it can't be trusted. The zero-phonon line doesn't depend on it.", "Where Co has a partly filled d or f shell, its levels are less sure, since its starting structures and spins come from semilocal functionals, and a hybrid too can misplace such a shell. That near the conduction-band bottom, and at so high a charge, (−1/−2) may not lie in the gap at all, given the error of the correction for the cell's size."]}, "run_times": ["HSE06 single point, with a search for lower states, in our DFT code, 2 runs (54 atoms): 17 s each on one H200.", "HSE06 relaxation, with a search for lower states, in our DFT code, 8 runs (54 atoms): 9 to 40 s each on one H200.", "HSE06 band edges of the host in our DFT code (2 atoms): 6 s on 16 vCPUs (AMD EPYC).", "DD-RSH-CAM single point, with a search for lower states, in our DFT code (54 atoms): 19 s on one H100.", "DD-RSH-CAM relaxation, with a search for lower states, in our DFT code, 9 runs (54 atoms): 12 to 86 s each on one H200.", "DD-RSH-CAM band edges of the host in our DFT code (2 atoms): 13 s on 16 vCPUs (AMD EPYC).", "HSE06 relaxation, with a search for lower states, in our DFT code (54 atoms): 699 s on 8 vCPUs (Intel Xeon).", "DD-RSH-CAM single point, with a search for lower states, in our DFT code (54 atoms): 42 s on one H200.", "HSE06 single point of a reference in our DFT code, 2 runs (2 atoms): 7 to 239 s each on 8 vCPUs (AMD EPYC).", "r²SCAN single point, with a search for lower states, in our DFT code, 4 runs (54 atoms): 86 to 190 s each on 8 vCPUs (Intel Xeon).", "r²SCAN single point of a reference in our DFT code, 2 runs (2 atoms): 3 to 28 s each on 8 vCPUs (AMD EPYC).", "G₀W₀ of the host in our DFT code (2 atoms): 8 s on 16 vCPUs (AMD EPYC).", "G₀W₀ of a doped supercell in our DFT code (54 atoms): 67 s on 16 vCPUs (Intel Xeon)."]}